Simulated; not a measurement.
{"formula": "C36H30Br2MnO2P2", "space_group": "P1", "property": "effective masses", "method": {"name": "r²SCAN+rVV10 without spin–orbit coupling or phonons, as the bare bands' conductivity masses, averaged over each edge's carriers at 300 K", "program": "The DFT code and BoltzTraP2 26.3.1"}, "notes": ["A carrier's mass is the harmonic mean over directions.", "The distance to the next band is the least at one k-point, among the states within 0.1 eV of the edge.", "A density-of-states mass is that of one band with both spins which would hold as many carriers.", "The moments are held in their order, which a real crystal may have lost at 300 K. Another order, even of nearly the same energy, can halve or double a heavy mass.", "Values are capped at 50 mₑ. A heavier mass is only rough, and the interpolation's noise can make it far too light.", "Coordinates of k are in the reciprocal axes of the conventional cell.", "The remaining notes are on the crystal's structure and ground state.", "Without a U, the gap in r²SCAN+rVV10 of a compound with moments on an open d shell can be several times too narrow.", "r²SCAN+rVV10 can choose the wrong magnetic order, or give one to a crystal that really has none."], "caution": "Some of these results are doubtful; see the notes after them.", "structure": {"cell": {"a": 9.841, "b": 9.89, "c": 10.503, "alpha": 65.22, "beta": 62.78, "gamma": 88.62}, "sites": [["Mn", "1a", 0.0014, 0.0016, 0.0027], ["H", "1a", 0.0116, 0.7493, 0.852], ["H", "1a", 0.016, 0.6155, 0.4692], ["H", "1a", 0.06, 0.1557, 0.5597], ["H", "1a", 0.125, 0.6913, 0.1785], ["H", "1a", 0.1608, 0.23, 0.2709], ["H", "1a", 0.197, 0.4993, 0.0799], ["H", "1a", 0.1579, 0.9046, 0.2771], ["H", "1a", 0.1629, 0.964, 0.4815], ["H", "1a", 0.2469, 0.3483, 0.7133], ["H", "1a", 0.2793, 0.7296, 0.8005], ["H", "1a", 0.2955, 0.2295, 0.0437], ["H", "1a", 0.4001, 0.5314, 0.7249], ["H", "1a", 0.3388, 0.2433, 0.5285], ["H", "1a", 0.3815, 0.8218, 0.1141], ["H", "1a", 0.3781, 0.5198, 0.3583], ["H", "1a", 0.3988, 0.9573, 0.5113], ["H", "1a", 0.4331, 0.2463, 0.1877], ["H", "1a", 0.4478, 0.2639, 0.7661], ["H", "1a", 0.5182, 0.5573, 0.0631], ["H", "1a", 0.5313, 0.5845, 0.8148], ["H", "1a", 0.5635, 0.1283, 0.5296], ["H", "1a", 0.6255, 0.877, 0.346], ["H", "1a", 0.69, 0.82, 0.5557], ["H", "1a", 0.7199, 0.2903, 0.0552], ["H", "1a", 0.7349, 0.3195, 0.6275], ["H", "1a", 0.8203, 0.9977, 0.8017], ["H", "1a", 0.8318, 0.025, 0.5502], ["H", "1a", 0.8317, 0.288, 0.3542], ["H", "1a", 0.8728, 0.5632, 0.1827], ["H", "1a", 0.861, 0.5743, 0.8263], ["C", "1a", 0.0305, 0.3801, 0.5323], ["C", "1a", 0.0447, 0.4499, 0.7684], ["C", "1a", 0.0482, 0.5312, 0.4256], ["C", "1a", 0.0629, 0.6622, 0.8199], ["C", "1a", 0.073, 0.2722, 0.4757], ["C", "1a", 0.1093, 0.5739, 0.2628], ["C", "1a", 0.1323, 0.3151, 0.3132], ["C", "1a", 0.151, 0.4659, 0.2068], ["C", "1a", 0.1964, 0.4376, 0.7412], ["C", "1a", 0.2143, 0.6506, 0.7912], ["C", "1a", 0.2814, 0.5394, 0.7502], ["C", "1a", 0.2585, 0.8944, 0.2952], ["C", "1a", 0.263, 0.9309, 0.4075], ["C", "1a", 0.3847, 0.8479, 0.2033], ["C", "1a", 0.3953, 0.9262, 0.4251], ["C", "1a", 0.4221, 0.2543, 0.9845], ["C", "1a", 0.4555, 0.3139, 0.4517], ["C", "1a", 0.4779, 0.469, 0.3558], ["C", "1a", 0.4989, 0.2628, 0.065], ["C", "1a", 0.5073, 0.2744, 0.8273], ["C", "1a", 0.5152, 0.838, 0.2246], ["C", "1a", 0.5215, 0.8797, 0.3341], ["C", "1a", 0.5824, 0.2488, 0.4521], ["C", "1a", 0.5853, 0.661, 0.952], ["C", "1a", 0.5925, 0.6769, 0.8111], ["C", "1a", 0.6289, 0.5589, 0.2581], ["C", "1a", 0.6608, 0.2888, 0.99], ["C", "1a", 0.6677, 0.7764, 0.9487], ["C", "1a", 0.6692, 0.3038, 0.75], ["C", "1a", 0.6812, 0.8077, 0.6669], ["C", "1a", 0.7325, 0.3384, 0.3555], ["C", "1a", 0.7556, 0.9087, 0.8039], ["C", "1a", 0.7621, 0.9238, 0.6636], ["C", "1a", 0.7465, 0.3104, 0.8313], ["C", "1a", 0.7561, 0.493, 0.2581], ["C", "1a", 0.9781, 0.5635, 0.8063], ["P", "1a", 0.6703, 0.7588, 0.125], ["P", "1a", 0.9516, 0.317, 0.744], ["O", "1a", 0.8284, 0.8316, 0.0817], ["O", "1a", 0.9858, 0.1607, 0.8139], ["Br", "1a", 0.2686, 0.959, 0.8758], ["Br", "1a", 0.9359, 0.0799, 0.2139]], "relaxed_in": "r²SCAN+rVV10", "starting_structure": "a measured one from the Crystallography Open Database"}, "values": {"electron_mass_mₑ": 14, "electron_masses_by_direction_mₑ": {"at 11° from b": 8.3, "at 13° from a": 13, "at 5° from the normal to the ab plane": "over 50"}, "electron_density_of_states_mass_mₑ": 7.3, "effective_density_of_conduction_states_at_300_K_per_cm3": 4.9e+20, "conduction_bottom_at": "zone-boundary point k = (0.5, 0, 0)", "distance_to_the_next_conduction_band_of_its_spin_eV": 0.01, "distance_to_the_conduction_bottom_of_the_other_spin_eV": 0.02, "hole_mass_mₑ": "over 50", "hole_masses_by_direction_mₑ": {"at 2° from [10−1]": "over 50", "at 8° from the normal to the ac plane": "over 50", "at 10° from [101]": "over 50"}, "hole_density_of_states_mass_mₑ": 11, "effective_density_of_valence_states_at_300_K_per_cm3": 9.4e+20, "valence_top_at": "zone-boundary point k = (0, 0.5, 0)", "distance_to_the_next_valence_band_of_its_spin_eV": 0.13, "distance_to_the_valence_top_of_the_other_spin_eV": 0.97}, "ground_state": {"method": "r²SCAN+rVV10", "program": "dft", "energy_above_hull_meV_per_atom": 155, "magnetic_order": "ferromagnetic", "kind_of_order_is_decided_in_this_method": false}, "notes_on_the_results": {"notes": ["Electrons, whose edge lies at the zone-boundary point k = (0.5, 0, 0): 8.31 mₑ at 11° from b, 12.7 at 13° from a and 59 at 5° from the normal to the ab plane, with a harmonic mean of 13.9. Their density-of-states mass, that of one band with both spins which would hold as many carriers as all their valleys do, is 7.28 mₑ. At the edge's own wavevector, the next band of its spin lies 0.11 eV higher. Among the states within 0.1 eV of the edge, that vertical distance falls to about 0.01 eV. The other spin's edge lies about 0.02 eV higher.", "Holes, whose edge lies at the zone-boundary point k = (0, 0.5, 0): 430 mₑ at 2° from [10−1], 1100 at 8° from the normal to the ac plane and 1900 at 10° from [101], with a harmonic mean of 780. Their density-of-states mass, that of one band with both spins which would hold as many carriers as all their valleys do, is 11.2 mₑ. At the edge's own wavevector, the next band of its spin lies 0.14 eV lower. Among the states within 0.1 eV of the edge, that vertical distance falls to about 0.13 eV. The other spin's edge lies about 0.97 eV lower.", "The remaining notes are on the crystal's structure and ground state.", "Its volume ends 5% smaller than in the measured structure from which it began. The calculation leaves out thermal and zero-point expansion.", "The magnetic order is undecided, since the lowest states are too close to rank with confidence. The spins lie 9.8 Å or more apart and hardly couple, so they would be paramagnetic at all but the lowest temperatures."], "on_the_method": {"known_error": "We have no test on magnets or on crystals of molecules or on bands as narrow as its electrons' and holes', whose masses depend strongly on the functional, and whose real carriers often hop as small polarons."}}, "run_times": {"this_property": ["r²SCAN+rVV10 single point with band energies, 5 runs (73 atoms, 4×4×4 k-mesh, spin-polarised): from 2.2 min (bands at 1 k-point) to 12 min (bands at 320 k-points) on 16 vCPUs (Intel Xeon), summing to 38 min.", "BoltzTraP2, band interpolation and Boltzmann transport (73 atoms, 15 bands, 241 irreducible k-points): 4 s on 4 vCPUs (Intel Xeon).", "Together these used 10 vCPU-hours."]}}